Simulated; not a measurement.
{"formula": "C26H30O10", "space_group": "P-1", "property": "effective masses", "method": {"name": "r²SCAN+rVV10 without spin–orbit coupling or phonons, as the bare bands' conductivity masses, averaged over each edge's carriers at 300 K", "program": "The DFT code and BoltzTraP2 26.3.1"}, "notes": ["A carrier's mass is the harmonic mean over directions.", "The distance to the next band is the least at one k-point, among the states within 0.1 eV of the edge.", "Values are capped at 50 mₑ. A heavier mass is only rough, and the interpolation's noise can make it far too light.", "Coordinates of k are in the reciprocal axes of the conventional cell.", "The remaining notes are on the crystal's structure and ground state.", "In a crystal of molecules, the gap in r²SCAN+rVV10 was typically 35 to 45% narrower than by G₀W₀ in our tests."], "caution": "Some of these results are doubtful; see the notes after them.", "structure": {"cell": {"a": 8.223, "b": 8.408, "c": 8.956, "alpha": 80.44, "beta": 74.87, "gamma": 71.54}, "sites": [["C", "2i", 0.0119, 0.0819, 0.4526], ["C", "2i", 0.064, 0.8892, 0.6927], ["C", "2i", 0.0956, 0.5771, 0.7238], ["C", "2i", 0.1128, 0.7194, 0.7719], ["C", "2i", 0.1527, 0.4193, 0.8014], ["C", "2i", 0.1859, 0.7017, 0.9015], ["C", "2i", 0.2069, 0.0681, 0.3973], ["C", "2i", 0.227, 0.4018, 0.9284], ["C", "2i", 0.2423, 0.5463, 0.9799], ["C", "2i", 0.2821, 0.1054, 0.9598], ["C", "2i", 0.3243, 0.6642, 0.1589], ["C", "2i", 0.4255, 0.2071, 0.3659], ["C", "2i", 0.4497, 0.3338, 0.4522], ["H", "2i", 0.052, 0.8134, 0.4757], ["H", "2i", 0.0368, 0.5871, 0.6264], ["H", "2i", 0.1392, 0.3098, 0.7625], ["H", "2i", 0.1478, 0.111, 0.9598], ["H", "2i", 0.1962, 0.814, 0.9374], ["H", "2i", 0.1942, 0.7527, 0.1938], ["H", "2i", 0.3328, 0.0049, 0.0436], ["H", "2i", 0.3654, 0.0857, 0.8434], ["H", "2i", 0.3425, 0.45, 0.4514], ["H", "2i", 0.3849, 0.6202, 0.2579], ["H", "2i", 0.4081, 0.7255, 0.0684], ["H", "2i", 0.4392, 0.2446, 0.2417], ["H", "2i", 0.4268, 0.6374, 0.6034], ["H", "2i", 0.4529, 0.286, 0.5724], ["H", "2i", 0.5149, 0.0816, 0.3832], ["O", "2i", 0.0818, 0.0103, 0.7395], ["O", "2i", 0.2449, 0.1999, 0.4272], ["O", "2i", 0.2872, 0.2559, 1.0108], ["O", "2i", 0.313, 0.9502, 0.3312], ["O", "2i", 0.3117, 0.5183, 0.1059]], "relaxed_in": "r²SCAN+rVV10", "starting_structure": "a measured one from the Crystallography Open Database"}, "values": {"electron_mass_mₑ": 5.9, "electron_masses_by_direction_mₑ": {"at 9° from b": 2.4, "at 9° from the normal to the ab plane": 14, "at 10° from the normal to the bc plane": 44}, "electron_density_of_states_mass_mₑ": 7.2, "effective_density_of_conduction_states_at_300_K_per_cm3": 4.8e+20, "conduction_bottom_at": "zone-boundary point k = (0.5, 0.5, 0.5)", "distance_to_the_next_conduction_band_eV": 0.15, "hole_mass_mₑ": 6.9, "hole_masses_by_direction_mₑ": {"along a": 2.5, "at 2° from [01−1]": 37, "at 15° from [1−1−1]": "over 50"}, "hole_density_of_states_mass_mₑ": 8.7, "effective_density_of_valence_states_at_300_K_per_cm3": 6.5e+20, "valence_top_at": "zone-boundary point k = (0.5, 0.5, 0)", "distance_to_the_next_valence_band_eV": 0.34}, "ground_state": {"method": "r²SCAN+rVV10", "program": "dft", "energy_above_hull_meV_per_atom": 216, "magnetic_order": "none"}, "notes_on_the_results": {"notes": ["Holes, whose edge lies at the zone-boundary point k = (0.5, 0.5, 0): 2.45 mₑ along a, 36.6 at 2° from [01−1] and 950 at 15° from [1−1−1], with a harmonic mean of 6.88. Their density-of-states mass, with all bands and valleys, is 8.75 mₑ. At the edge's own wavevector, the next band lies 0.50 eV lower. Among the states within 0.1 eV of the edge, that vertical distance falls to about 0.34 eV.", "HSE06 puts the valence top at zone-boundary point k = (0.5, 0, 0.5), so the holes' masses may differ from these.", "The remaining notes are on the crystal's structure and ground state.", "Its volume ends 9% smaller than in the measured structure from which it began. The calculation leaves out thermal and zero-point expansion."], "on_the_method": {"known_error": "We have no test on crystals of molecules or on bands as narrow as its electrons' and holes', whose masses depend strongly on the functional, and whose real carriers often hop as small polarons."}}, "run_times": {"this_property": ["r²SCAN+rVV10 single point with band energies, 5 runs (66 atoms, 3×3×3 k-mesh): from 13 s (bands at 61 k-points) to 95 s (bands at 320 k-points) on 16 vCPUs, summing to 4.9 min.", "BoltzTraP2, band interpolation and Boltzmann transport (66 atoms, 4 bands, 319 irreducible k-points): 3 s on 4 vCPUs (AMD EPYC).", "Together these used 78 vCPU-minutes."]}}